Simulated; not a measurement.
{"formula": "La5Ir3In2", "space_group": "I2_13", "property": "electric field gradients and quadrupole couplings", "method": {"name": "r²SCAN", "program": "dft", "known_error": "These runs use's own PAW data, which differ from the ground state's."}, "notes": ["The gradients are for atoms at rest. Vzz is the tensor's principal value of largest size. A coupling is the size of eQVzz/h, for the isotope's tabulated quadrupole moment Q (Stone, IAEA, INDC(NDS)-0833, 2021). A site's number counts its element's sites in the structure's order.", "Spin–orbit coupling is left out, which can move the gradients at and beside Ir and In. In our tests it moved some heavy elements' by next to nothing, and Bi's in Bi₂Se₃ by over half."], "caution": "Some of these results are doubtful; see the notes after them.", "values": {"sites": {"La1": {"Vzz_1e21_V_per_m2": 1.62, "asymmetry": 0.0, "isotope": "139La", "quadrupole_coupling_size_MHz": 8.05, "highest_NQR_line_MHz": 1.72}, "La2": {"Vzz_1e21_V_per_m2": -10.3, "asymmetry": 0.4, "isotope": "139La", "quadrupole_coupling_size_MHz": 51.4, "highest_NQR_line_MHz": 10.8}, "Ir": {"Vzz_1e21_V_per_m2": 34.0, "asymmetry": 0.93, "Vzz_axis": "at 87° to its shortest bond (to In)", "isotope": "191Ir", "quadrupole_coupling_size_MHz": 671, "highest_NQR_line_MHz": 381}, "In": {"Vzz_1e21_V_per_m2": 6.13, "asymmetry": 0.0, "isotope": "115In", "quadrupole_coupling_size_MHz": 114, "highest_NQR_line_MHz": 19.1}}}, "structure": {"cell": {"a": 10.209}, "sites": [["La", "8a", 0.1052, 0.1052, 0.1052], ["La", "12b", 0.4316, 0, 0.25], ["Ir", "12b", 0.8844, 0, 0.25], ["In", "8a", 0.3025, 0.3025, 0.3025]], "relaxed_in": "r²SCAN", "starting_structure": "a guess, made by putting other elements into another crystal's structure, and relaxing or resizing it with learned potentials"}, "ground_state": {"method": "r²SCAN", "program": "dft", "energy_above_hull_meV_per_atom": 2, "magnetic_order": "none"}, "notes_on_the_results": {"notes": ["By Löwdin's projections in the DFT code, Ir's d orbitals hold 8.09 electrons, and dxy + dx²−y² − (dxz + dyz)/2 − dz² is −0.01, with z along the axis of Vzz. These counts move charge from anions to cations, so they compare only between sites with like neighbours, and to about 0.03 electron. A positive imbalance makes Vzz more positive, but uneven p orbitals, which aren't counted, often outweigh it.", "The gradient at Ir is less sure than the known error says.", "At La1, La2 and In, a coarser mesh of k-points may change the gradient by up to a quarter, or by 0.04 × 10²¹ V/m² where it is small.", "Where the asymmetry is near 1, Vzz's sign and axis say little."]}, "run_times": {"this_property": ["r²SCAN single point with electric field gradients (20 atoms, 8×8×8 k-mesh): 7.4 min on 4 vCPUs (Intel Xeon).", "r²SCAN single point with electric field gradients on a coarser k-mesh as a check (20 atoms, 6×6×6 k-mesh): 1.7 min on 4 vCPUs (Intel Xeon).", "r²SCAN single point (20 atoms, 6×6×6 k-mesh): 34 s on 16 vCPUs (AMD EPYC).", "Together these used 46 vCPU-minutes."]}}